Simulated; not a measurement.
{"formula": "Tl2TaBr4Cl2", "space_group": "C2/m", "property": "band gap", "method": {"name": "HSE06, without phonons or spin–orbit coupling", "program": "dft", "known_error": "In our one test on a magnet of a 4d or 5d metal HSE06's gap was about 2 eV wider than the measured one, and in 44 magnetic insulators of 3d metals it missed by 0.7 eV on average."}, "notes": ["Whether the gap is direct is judged in the zone of the magnetic cell, which is twice as large as the crystal's primitive cell and folds its bands.", "Spin–orbit coupling, which is left out, may narrow this gap.", "In our tests on 202 insulators with thallium, it took 0.15 eV off the gap in the median, and up to 1.0.", "HSE06 with spin–orbit coupling isn't set up here for magnets.", "An atomic sphere holds only a third to three quarters of a 4d or 5d ion's spin.", "The remaining notes are on the crystal's structure and ground state.", "The magnetic orders were compared without spin–orbit coupling, which is strong on Ta, and can change which is lowest.", "r²SCAN+rVV10 can choose the wrong magnetic order, or give one to a crystal that really has none."], "caution": "The crystal's structure or ground state is in some doubt; see the notes after the results.", "structure": {"cell": {"a": 11.812, "b": 7.422, "c": 5.995, "beta": 94.76}, "sites": [["Tl", "4i", 0.3494, 0, 0.7439], ["Ta", "2a", 0, 0, 0], ["Br", "8j", 0.1061, 0.2508, 0.7981], ["Cl", "4i", 0.1445, 0, 0.2918]], "relaxed_in": "r²SCAN+rVV10", "starting_structure": "a calculated one from the Alexandria database"}, "values": {"band_gap_eV": 1.47, "gap_type": "indirect", "least_direct_gap_eV": 1.56, "band_gap_with_spin_orbit_eV": null, "sizes_of_the_largest_moments_within_atomic_spheres_μB": {"Ta": 0.53}}, "ground_state": {"method": "r²SCAN+rVV10", "program": "dft", "energy_above_hull_meV_per_atom": 19, "band_gap_eV": 0.61, "band_gap_with_spin_orbit_eV": 0.59, "magnetic_order": "antiferromagnetic"}, "notes_on_the_results": {"notes": ["The remaining notes are on the crystal's structure and ground state.", "The crystal's strongest bonds, judged by their lengths, formed layers before its relaxation, and now form a three-dimensional network."]}, "run_times": {"this_property": ["HSE06 single point with band energies (18 atoms, 18 k-points, bands at 7 k-points, spin-polarised): 58 s on 32 vCPUs (Intel Xeon)."]}}